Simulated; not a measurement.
{"formula": "Mg2GaSbN4", "space_group": "Pmn2_1", "property": "point defect", "of": {"defect": "Zn on Ga's site"}, "method": {"name": "r²SCAN supercell at one k-point, searched from several starting structures in PBEsol, corrected for its size, and set against HSE06's band edges", "program": "VASP 6.6.1, with our DFT code for the band edges and the permittivity, and pydefect 0.10.1 for the correction", "known_error": "Twenty-four acceptors' levels were 0.26 eV from measured ones on average, and mostly too deep; formation energies were 0.5 eV off for Schottky and Frenkel pairs, nearly all in halides, and a like calculation of neutral oxygen vacancies was 0.8 eV off."}, "notes": ["Charges from +1 to −1 were calculated, in a supercell of 64 atoms whose images lie 10.3 Å apart. There, at one mean-value k-point, away from Γ, VASP relaxed nine defect structures with PBEsol, and then, with r²SCAN, the best at each charge that the defect held. A relaxation stops, often at its first step in the second functional, once it is predicted to gain under 4 meV more in the first or 8 meV in the second, and that gain is counted. One that runs out of steps may have up to 50 meV left. The size correction (after Kumagai and Oba) uses a static permittivity of 7.9 to 9.8 by axis.", "The remaining notes are on the crystal's structure and ground state.", "The gap in r²SCAN is typically 20 to 30% too narrow, by our tests."], "caution": "Some of these results are doubtful; see the notes after them.", "values": {"host_band_gap_eV": 2.64, "stable_charges": [0, -1], "transition_levels": [{"charges": "0/-1", "above_valence_band_eV": 0.97, "below_conduction_band_eV": 1.67}], "formation_energy_with_fermi_level_at_valence_band_top_eV": {"+1": 2.37, "0": 1.66, "-1": 2.63}, "formation_energy_with_fermi_level_in_mid_gap_eV": 1.31, "growth_for_these_energies": {"chemical_potentials_from_elements_at_0_K_eV": {"Zn": -0.29, "Ga": -1.24}, "in_equilibrium_with": ["elemental Sb", "solid GaN from the Materials Project", "solid Mg₂SbN₃ from the Materials Project", "solid Mg₃N₂ from the Materials Project", "solid ZnSb₂ (structure by analogy)"]}, "unpaired_electrons": {"0": 1, "-1": 0}}, "structure": {"cell": {"a": 6.55, "b": 5.872, "c": 5.34}, "sites": [["Mg", "4b", 0.2497, 0.1658, 0], ["Ga", "2a", 0, 0.3377, 0.4949], ["Sb", "2a", 0, 0.6579, 0.9945], ["N", "2a", 0, 0.3436, 0.1298], ["N", "2a", 0, 0.6499, 0.6212], ["N", "4b", 0.2482, 0.1757, 0.6063]], "relaxed_in": "r²SCAN", "starting_structure": "a calculated one from the Alexandria database"}, "ground_state": {"method": "r²SCAN", "program": "our DFT code", "energy_above_hull_meV_per_atom": 0, "magnetic_order": "none"}, "notes_on_the_results": {"notes": ["Aligned by the mean electrostatic potential, HSE06's valence-band top lies 0.58 eV below r²SCAN's, and its conduction-band bottom 0.20 eV above r²SCAN's, whose gap is 1.86 eV with the supercell's settings. These values leave out spin–orbit coupling, which hardly changes the ground state's gap. Unless it is said below, a deep level stays put while those edges move, so its depth changes by that edge's shift.", "At a charge of −1, it has 4 N at 2.02 to 2.06 Å, where Ga had 4 N at 1.95 to 1.98 Å. At a charge of 0, with one unpaired electron and 48% of the atoms' spin on four N, it has 4 N at 2.00 to 2.05 Å, where Ga had 4 N at 1.95 to 1.98 Å.", "By these energies the crystal can't form from N₂ at 1000 K and 1 bar (−1.03 eV for N), so the growth that needs the least of that gas is taken, whether or not it is the best.", "The following capture's numbers are only for information, and aren't settled, since its level may in truth be shallow. At a charge of 0 the defect can capture an electron from the conduction-band bottom, which frees 1.67 eV. The atoms then move, by 0.5 amu^½ Å in mass-weighted distance, and give 0.23 eV to phonons, so the emission peaks at 1.44 eV. Of that relaxation, 0.15 eV is the correction for the cell's size, mostly for the ions' polarisation beyond it. The motion and its forces are only those within the cell. By the forces that set off that motion, the phonons' mean energy is 69 meV, and so the Huang–Rhys factor is 3.4. That makes the band 0.30 eV wide at half its height in the cold, and 0.32 eV at 300 K. The two states' parabolas cross 2.2 eV up, which is the classical barrier to capture without light. Any error in HSE06's gap passes into these energies.", "With the Fermi level less than 0.01 eV below the conduction-band bottom its energy is below zero, so it would form until it had pushed the Fermi level back.", "At a charge of +1, where it isn't stable, the last carriers may be the band's own, which only so small a cell holds near the defect. The depth of the level (0/−1) is nearly all the valence-band top's move to HSE06's and the size correction, so it may in truth be shallow. Only the nearest neighbours are listed, so longer bonds may be left out. HSE06 often makes so wide a gap too narrow, by a few tenths of an eV or, in the widest, by over 2 eV, so levels may lie further from one edge or both than is given, and one just inside the true gap may be missed. The edges' error also passes into the formation energies of charged states, and of those with a shallow or localised carrier."]}, "run_times": {"this_property": ["Our DFT code, r²SCAN single point (16 atoms, 48 k-points): 5 s on 4 vCPUs (AMD EPYC 9R45).", "Our DFT code, HSE06 single point with band energies (16 atoms, 54 k-points, bands at 2 k-points): 60 s on 16 vCPUs (AMD EPYC).", "Our DFT code, r²SCAN single point with band energies (16 atoms, 108 k-points, bands at 4 k-points): 16 s on 4 vCPUs (AMD EPYC).", "Our DFT code, r²SCAN DFPT Γ-point phonons, permittivity and Born charges with their ground state (16 atoms, 72 k-points, 336-point k-mesh for the density and further k-points of its own for the field's response): 1.8 min on 16 vCPUs (AMD EPYC).", "pydefect, finite-size charge corrections, 17 runs: 2 to 4 s each on 4 vCPUs (Intel Xeon), summing to 39 s.", "Its runs, timed or not, include those on the perfect crystal, and any on an element, but not those behind its hull of competing phases."]}}